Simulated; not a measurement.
{"fragment": "CH", "formula": "CH", "covered_by": "CO*, 6 in the cell, or 6.0 a nm²", "face": "Rh(111)", "about": "Part of a network of reactions for the thermal atomic layer deposition of Rh on itself. The slab was cut from the crystal at rev-vdW-DF2's lattice (a = 3.811 Å), and is 6.6 Å thick, with its lowest 50% of atoms held. In rev-vdW-DF2's tests of this slab with Cl, CO and an adatom, a finer k-mesh than the energies' moved an energy of adsorption by up to 0.01 eV (0.6%), a wider cell (where the site was the same) by 0.04 eV (2.1%), and more held layers by 0.06 eV (3.0%), where the percentages are of those energies' mean size. The clean slab has no moment in rev-vdW-DF2, but r²SCAN+rVV10 has a magnetic state that is 3 meV an atom lower, which isn't used.", "method": "Plane-wave PAW DFT in our DFT code. rev-vdW-DF2 made the structures and vibrations, from starts that learned potentials proposed, and r²SCAN+rVV10, optB88-vdW and RPBE are single points on those structures. optB88-vdW is close kin to rev-vdW-DF2, so their agreement shows little. RPBE has no dispersion, so it binds large fragments too weakly, to the slab and to each other. A star marks what is adsorbed. Energies are electronic, with no zero-point energy unless they say so. PET-MAD ran with D3 dispersion. The slab is Rh64, with its lowest 32 atoms held, in a cell of 1.01 nm² by 22.5 Å, with a dipole correction. Its k-mesh is 2×2 shifted for structures and 3×3 shifted for energies, which are extrapolated from a Gaussian smearing of 0.2 eV. Each energy had a search for lower electronic states. rev-vdW-DF2's also tested for a magnet, and the other methods have spin only where it found one. In a bond or a structure the slab's atoms are marked (s) and the layer's (l), and z is from the slab's highest atom under the layer alone. Atoms count as bonded within 1.22 times the sum of their covalent radii plus 0.1 Å, and hollows of different stacking aren't told apart. Wavenumbers are with the slab held still, so by the reduced mass the stretch of a bond to one of its atoms is too low, by up to about half where that atom is much the lighter. The layer is held still too, so the stretch of a heavy atom's bond to one of its light atoms can be several times too low. The layer's copies are spectators, and whatever the equation names is added to them. Every structure has that same count, which stay whole on the slab but are arranged anew, and its energy is taken against the layer alone, as its own search arranged it, which needn't be the lowest way. What is added can squeeze the spectators into the rest of a small cell, which can cost more than on a wide face at this coverage. Only a metal atom that is added, bare or in a complex, may bond to spectators, and not if one of its ligands is their like. Any other bond to one counts as another species, and so as another step. Whether such a layer would form, or last at a process's temperature, isn't tested here.", "the_layer_alone_in_rev-vdW-DF2": {"copies_by_their_bonds": {"C to 3 Rh": 6}}, "known_errors": ["Against 9 binding energies of H, O and small molecules on Ru, Rh and Ir, derived from measurements, the mean absolute error was 0.33 eV (29% of the mean size) in rev-vdW-DF2, 0.49 (43%) in r²SCAN+rVV10, 0.33 (29%) in optB88-vdW and 0.29 (25%) in RPBE. In rev-vdW-DF2, all of them were too strong. RPBE's error is mostly that of NH₃ and two alkanes, which it binds too weakly or not at all. In rev-vdW-DF2, 7 differences between them of over 0.2 eV (0.61 on average) were 25% off, and 100% had the right sign. So rev-vdW-DF2 missed our pass mark (0.2 eV and 25%, with differences under 50% off and 85% right in sign). Trends between faces are barely tested. No measured case had a halogen, a precursor or a large ligand, or was on Mo or a compound.", "That check is of clean faces. Among spectators only two values were checked, water's binding among O on Ru and CO's barrier to burning among O on Rh (with 0.44 of a layer, against the measured 0.5), and the mean absolute error was 0.18 eV (20% of the mean size) in rev-vdW-DF2, 0.33 (37%) in r²SCAN+rVV10, 0.18 (21%) in optB88-vdW and 0.27 (30%) in RPBE. These are too few for a pass.", "A lower arrangement may exist. A fragment that is no step's reactant has seldom had such a start.", "Of 161 random states and tops on covered faces, a search twice as long from another seed found one lower by over 0.1 eV for 29 (18%), by 1.12 eV at most, and only a higher one for 25. It found one for 1 of the 2 that had none.", "In 14 random cases with no spin in the narrower cells, VASP's r²SCAN+rVV10 gave the saddles' heights over their two ends within 0.008 eV of this program's on average (1.0% of their mean size), and 0.04 eV at worst."], "search": "The learned potential PET-MAD relaxed 56 starts, and then 32 changes to the lowest. Some were set aside, as it bonded to a spectator (3 starts). Another learned potential relaxed the lowest again. DFT relaxed 5 of the proposed structures.", "reaction": "CH4(g) → CH* + 1.5 H2(g)", "its_energy_eV": {"covered": {"rev-vdW-DF2": 0.66, "r²SCAN+rVV10": 0.69, "optB88-vdW": 0.71, "RPBE": 1.12, "range": "0.46 eV, 58% of their mean size (0.05 eV without RPBE)", "signs": "agree"}, "clean": {"rev-vdW-DF2": 0.59, "r²SCAN+rVV10": 0.6, "optB88-vdW": 0.66, "RPBE": 1.02}}, "rise_from_the_clean_face_eV": {"rev-vdW-DF2": 0.07, "r²SCAN+rVV10": 0.09, "optB88-vdW": 0.05, "RPBE": 0.11, "range": "0.06 eV, of values near zero (0.04 eV without RPBE)", "signs": "agree"}, "in_rev-vdW-DF2": {"bonded": "C to 3 Rh", "bonded_on_the_clean_face": "C to 3 Rh", "bonds_to_the_slab_Å": {"C1–Rh(s)": [1.96, 1.97, 1.99]}, "own_bonds_Å": {"C1–H2": 1.1}, "bader_charge_e": -0.21, "bader_charges_e": {"C1": -0.34, "H2": 0.13}, "work_function_eV": {"the_layer_alone": 6.9, "with_it": 6.73}, "wavenumbers_cm-1": "408 424 608 713 745 2973", "to_the_nearest_spectators_Å": ["C1–C(l) 3.15", "C1–C(l) 4.08", "C1–C(l) 4.14"], "structure_Å": "C1 0.00 0.00 1.13; H2 0.04 0.03 2.24; Rh(s) -1.41 -0.79 -0.03; Rh(s) 1.33 -0.80 -0.07; Rh(s) -0.05 1.54 -0.07; C(l) -2.73 -1.56 1.41; C(l) 2.66 3.09 1.40; C(l) -2.75 3.09 1.41"}, "run_times": ["a search for a fragment's layers with the learned potential PET-MAD (104 atoms): 1,546 s on 16 vCPUs (AMD EPYC).", "anneals by molecular dynamics, and relaxations with a learned potential, and not DFT (76 atoms): 81 s on one shared H100.", "relaxations with a learned potential, and not DFT, 2 runs (76 to 78 atoms): 2 s each on one shared H100.", "rev-vdW-DF2 relaxation of a slab in our DFT code, 9 runs (76 to 78 atoms): 43 to 229 s each on 16 vCPUs (AMD EPYC, Intel Xeon).", "rev-vdW-DF2 single point on a slab in our DFT code, with a search for lower electronic states, 4 runs (76 to 78 atoms): 33 to 343 s each on 16 vCPUs (AMD EPYC).", "a search for a fragment's poses with the learned potential PET-MAD (66 atoms): 58 s on 16 vCPUs (AMD EPYC).", "a search for a fragment's poses among spectators with the learned potential PET-MAD (78 atoms): 152 s on 16 vCPUs (AMD EPYC).", "r²SCAN+rVV10 single point on a slab in our DFT code, with a search for lower electronic states, 2 runs (76 to 78 atoms): 138 to 191 s each on 16 vCPUs (AMD EPYC).", "optB88-vdW single point on a slab in our DFT code, with a search for lower electronic states, 2 runs (76 to 78 atoms): 56 to 135 s each on 16 vCPUs (AMD EPYC, Intel Xeon).", "RPBE single point on a slab in our DFT code, with a search for lower electronic states, 2 runs (76 to 78 atoms): 45 to 65 s each on 16 vCPUs (AMD EPYC).", "rev-vdW-DF2 force constants of an adsorbate by finite differences in our DFT code (78 atoms): 144 s on 16 vCPUs (AMD EPYC)."]}